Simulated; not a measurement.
{"formula": "CaTaRh", "space_group": "P4/nmm", "property": "Bader charges", "method": {"name": "r²SCAN, with Bader's analysis of the density", "program": "our DFT code", "known_error": "In our tests on over 100 crystals, our DFT code's and VASP's mean charges of an element differed by 0.01 e in the median, and by about 0.3 e at most, in perchlorates, where our DFT code's match a calculation with all the electrons."}, "notes": ["A Bader charge is not an oxidation state: in a salt it's usually smaller, and in an alloy it also counts how the atoms share the space.", "Our own script averages the atoms' charges, and gives any maximum of the density on a bond between two like atoms of a non-metal or metalloid to those atoms.", "Electrons between the atoms, as in an electride, count as an atom's unless the density has a maximum there.", "The values leave out spin–orbit coupling."], "structure": {"origin_choice": 2, "cell": {"a": 4.466, "c": 7.008}, "sites": [["Ca", "2c", 0.25, 0.25, 0.3609], ["Ta", "2a", 0.75, 0.25, 0], ["Rh", "2c", 0.25, 0.25, 0.8255]], "relaxed_in": "r²SCAN", "starting_structure": "a calculated one from the Alexandria database"}, "values": {"mean_charges_e": {"Ca": 1.34, "Ta": 0.95, "Rh": -2.29}, "mean_basin_volumes_Å3": {"Ca": 16.3, "Ta": 18.4, "Rh": 35.2}}, "ground_state": {"method": "r²SCAN", "program": "our DFT code", "energy_above_hull_meV_per_atom": 70, "magnetic_order": "none"}, "run_times": {"this_property": ["Our DFT code, r²SCAN single point with Bader charges (6 atoms, 640 k-points): 17 s on 4 vCPUs (AMD EPYC)."]}}